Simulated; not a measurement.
{"formula": "MgFeAl4", "space_group": "Pmma", "property": "Bader charges", "method": {"name": "r²SCAN, with Bader's analysis of the density", "program": "our DFT code", "known_error": "In our tests on over 100 crystals, our DFT code's and VASP's mean charges of an element differed by 0.01 e in the median, and by about 0.3 e at most, in perchlorates, where our DFT code's match a calculation with all the electrons."}, "notes": ["Sites are numbered by element in the order of the structure's list, and are given only where an element's atoms differ by 0.05 e or more.", "A Bader charge is not an oxidation state: in a salt it's usually smaller, and in an alloy it also counts how the atoms share the space.", "Our own script averages the atoms' charges, and gives any maximum of the density on a bond between two like atoms of a non-metal or metalloid to those atoms.", "Electrons between the atoms, as in an electride, count as an atom's unless the density has a maximum there.", "The remaining notes are on the crystal's structure and ground state.", "r²SCAN puts the magnetic metals Cr, Fe and Co too low in energy beside many of their compounds, so one that has been made can seem unstable, most of all where that element is among its competing phases.", "r²SCAN can give a metal moments that are too large, or that the real one lacks, and can choose the wrong order."], "values": {"mean_charges_e": {"Mg": 1.54, "Fe": -4.18, "Al": 0.66}, "charges_of_unlike_sites_e": {"Al1": 1.3, "Al2": 0.44, "Al3": 0.45}, "mean_basin_volumes_Å3": {"Mg": 6.7, "Fe": 30.9, "Al": 14.6}}, "structure": {"cell": {"a": 8.218, "b": 3.367, "c": 6.94}, "sites": [["Mg", "2e", 0.25, 0, 0.4254], ["Fe", "2e", 0.25, 0, 0.8184], ["Al", "2a", 0, 0, 0], ["Al", "2f", 0.25, 0.5, 0.0764], ["Al", "4j", 0.0559, 0.5, 0.6892]], "relaxed_in": "r²SCAN", "starting_structure": "a calculated one from the Alexandria database"}, "ground_state": {"method": "r²SCAN", "program": "our DFT code", "energy_above_hull_meV_per_atom": 57, "magnetic_order": "ferromagnetic"}, "run_times": {"this_property": ["Our DFT code, r²SCAN single point with Bader charges (12 atoms, 528 k-points, spin-polarised): 59 s on 16 vCPUs (Intel Xeon)."]}}